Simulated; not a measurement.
{"material": "amorphous Sr₀.₆Ti₀.₄O₁.₄ on GaN", "family": "amorphous insulators on GaN and silicon carbide", "design": {"channel": "GaN", "host": "Sr", "guest": "Ti", "share": 0.4, "nitrogen": 0}, "what": "one periodic stack of amorphous Sr₀.₆Ti₀.₄O₁.₄ and GaN(0001), with two interfaces", "formula": "Ga120Sr27Ti18H18N120O72", "method": "Quenched from the melt with the learned potential PET-MAD, and partly relaxed in r²SCAN with the channel's inner planes held. The barriers use this stack's line-up, HSE06 edges for the channel, and dielectric-dependent PBE0 edges for the vibrating glass. The channel is two mirrored halves, whose backs are capped with hydrogen and face each other across a gap.", "check_against_measurements": {"summary": "Barriers for holes were compared with 18 photoemission values from three groups, mostly of simple oxides on GaN. A change of insulator within one group's values was 0.63 eV off, against 1.03 eV for predicting no change, but among the metal oxides alone it was hardly better than predicting no change. Barriers for electrons failed the same check (1.6 eV off, no better than no change), and oxynitrides, the interface's own dipole and the other properties are unchecked.", "properties": {"barrier for holes": {"bar": "missed, with an error in a change of 0.63 eV, where 0.5 was allowed and predicting no change gives 1.03", "least_change_taken_as_resolved": "0.65 eV"}}, "failed": {"barrier for electrons": "an error in a change of 1.63 eV, against a bar of 0.50 and 1.60 for predicting no change"}}, "known_limit": "Against 12 measured cases on GaN and SiC, ten of this method's conduction edges were within about 0.8 eV, as often high as low. MgO's was about 3 eV too low, and that of an oxide of Al and Ti 1.5 eV too high. So a change in the barrier for electrons between insulators was no better than predicting none.", "caveats": ["By our own rule, a cell is partly crystallised if its cations' strongest Bragg peak is over half a perfect crystal's. Glassy ones have 0.15 to 0.4 of it, and some lie between.", "The hybrid's gaps of these glasses can miss those of real films by about 2 eV either way. Silica's is 9.9 eV against a measured 8.9 (Afanas'ev and Stesmans, 2000), and MgO's barriers on GaN are 2.3 eV for holes and 0.1 for electrons, against a measured 1.2 and 2.8 (Supardan and colleagues, 2019)."], "quench_ps": 13.8, "partly_crystallised": false, "strongest_bragg_peak_of_the_cations": 0.177, "barriers_ev": {"electrons": 1.738, "holes": 0.945}, "r2scan_gap_at_one_k_point_ev": 2.178, "largest_force_left_ev_angstrom": 0.167, "structure_from_learned_potential": {"lattice_angstrom": [[9.567, 5.524, 0.0], [-9.567, 5.524, 0.0], [0.0, 0.0, 49.017]], "sites_fractional": [["Ga", 0.0017, 0.5049, 0.5713], ["Ga", 0.1693, 0.8366, 0.5768], ["Ga", 0.9987, 0.9997, 0.572], ["Ga", 0.1689, 0.3381, 0.5728], ["Ga", 0.3357, 0.6664, 0.5708], ["Ga", 0.3354, 0.1667, 0.5701], ["Ga", 0.5, 0.4969, 0.5715], ["Ga", 0.6652, 0.8335, 0.5659], ["Ga", 0.5062, 0.0012, 0.5745], ["Ga", 0.669, 0.3358, 0.5728], ["Ga", 0.8333, 0.6674, 0.5729], ["Ga", 0.837, 0.1788, 0.574], ["N", 0.1702, 0.6722, 0.5599], ["N", 0.3365, 0.9981, 0.5602], ["N", 0.1651, 0.1675, 0.5591], ["N", 0.335, 0.4987, 0.5584], ["N", 0.5004, 0.8346, 0.5582], ["N", 0.5031, 0.3334, 0.5586], ["N", 0.667, 0.6675, 0.5587], ["N", 0.8322, 0.0052, 0.5606], ["N", 0.6691, 0.1704, 0.5597], ["N", 0.8331, 0.5029, 0.5589], ["N", 0.0009, 0.8337, 0.5605], ["N", 0.0038, 0.3377, 0.5591], ["Ga", 0.1668, 0.6682, 0.5199], ["Ga", 0.3333, 0.9984, 0.5203], ["Ga", 0.1667, 0.1674, 0.5194], ["Ga", 0.3331, 0.4992, 0.5191], ["Ga", 0.4985, 0.8339, 0.5185], ["Ga", 0.5009, 0.3331, 0.5191], ["Ga", 0.6669, 0.6653, 0.5186], ["Ga", 0.8349, 0.0028, 0.5192], ["Ga", 0.6667, 0.1671, 0.52], ["Ga", 0.8329, 0.5, 0.5194], ["Ga", 0.0011, 0.833, 0.5202], ["Ga", 0.0008, 0.3339, 0.5195], ["N", 0.0, 0.5, 0.5064], ["N", 0.1667, 0.8333, 0.5064], ["N", 0.0, 0.0, 0.5064], ["N", 0.1667, 0.3333, 0.5064], ["N", 0.3333, 0.6667, 0.5064], ["N", 0.3333, 0.1667, 0.5064], ["N", 0.5, 0.5, 0.5064], ["N", 0.6667, 0.8333, 0.5064], ["N", 0.5, 0.0, 0.5064], ["N", 0.6667, 0.3333, 0.5064], ["N", 0.8333, 0.6667, 0.5064], ["N", 0.8333, 0.1667, 0.5064], ["Ga", 0.0, 0.5, 0.4664], ["Ga", 0.1667, 0.8333, 0.4664], ["Ga", 0.0, 0.0, 0.4664], ["Ga", 0.1667, 0.3333, 0.4664], ["Ga", 0.3333, 0.6667, 0.4664], ["Ga", 0.3333, 0.1667, 0.4664], ["Ga", 0.5, 0.5, 0.4664], ["Ga", 0.6667, 0.8333, 0.4664], ["Ga", 0.5, 0.0, 0.4664], ["Ga", 0.6667, 0.3333, 0.4664], ["Ga", 0.8333, 0.6667, 0.4664], ["Ga", 0.8333, 0.1667, 0.4664], ["N", 0.1667, 0.6667, 0.4534], ["N", 0.3333, 1.0, 0.4534], ["N", 0.1667, 0.1667, 0.4534], ["N", 0.3333, 0.5, 0.4534], ["N", 0.5, 0.8333, 0.4534], ["N", 0.5, 0.3333, 0.4534], ["N", 0.6667, 0.6667, 0.4534], ["N", 0.8333, 1.0, 0.4534], ["N", 0.6667, 0.1667, 0.4534], ["N", 0.8333, 0.5, 0.4534], ["N", 0.0, 0.8333, 0.4534], ["N", 1.0, 0.3333, 0.4534], ["Ga", 0.1667, 0.6667, 0.4135], ["Ga", 0.3333, 1.0, 0.4135], ["Ga", 0.1667, 0.1667, 0.4135], ["Ga", 0.3333, 0.5, 0.4135], ["Ga", 0.5, 0.8333, 0.4135], ["Ga", 0.5, 0.3333, 0.4135], ["Ga", 0.6667, 0.6667, 0.4135], ["Ga", 0.8333, 1.0, 0.4135], ["Ga", 0.6667, 0.1667, 0.4135], ["Ga", 0.8333, 0.5, 0.4135], ["Ga", 0.0, 0.8333, 0.4135], ["Ga", 1.0, 0.3333, 0.4135], ["N", 0.0, 0.5, 0.4004], ["N", 0.1667, 0.8333, 0.4004], ["N", 0.0, 0.0, 0.4004], ["N", 0.1667, 0.3333, 0.4004], ["N", 0.3333, 0.6667, 0.4004], ["N", 0.3333, 0.1667, 0.4004], ["N", 0.5, 0.5, 0.4004], ["N", 0.6667, 0.8333, 0.4004], ["N", 0.5, 0.0, 0.4004], ["N", 0.6667, 0.3333, 0.4004], ["N", 0.8333, 0.6667, 0.4004], ["N", 0.8333, 0.1667, 0.4004], ["Ga", 0.0, 0.5, 0.3605], ["Ga", 0.1667, 0.8333, 0.3605], ["Ga", 0.0, 0.0, 0.3605], ["Ga", 0.1667, 0.3333, 0.3605], ["Ga", 0.3333, 0.6667, 0.3605], ["Ga", 0.3333, 0.1667, 0.3605], ["Ga", 0.5, 0.5, 0.3605], ["Ga", 0.6667, 0.8333, 0.3605], ["Ga", 0.5, 0.0, 0.3605], ["Ga", 0.6667, 0.3333, 0.3605], ["Ga", 0.8333, 0.6667, 0.3605], ["Ga", 0.8333, 0.1667, 0.3605], ["N", 0.1667, 0.6667, 0.3474], ["N", 0.3333, 1.0, 0.3474], ["N", 0.1667, 0.1667, 0.3474], ["N", 0.3333, 0.5, 0.3474], ["N", 0.5, 0.8333, 0.3474], ["N", 0.5, 0.3333, 0.3474], ["N", 0.6667, 0.6667, 0.3474], ["N", 0.8333, 1.0, 0.3474], ["N", 0.6667, 0.1667, 0.3474], ["N", 0.8333, 0.5, 0.3474], ["N", 0.0, 0.8333, 0.3474], ["N", 1.0, 0.3333, 0.3474], ["H", 0.3333, 1.0, 0.3266], ["H", 0.1667, 0.1667, 0.3266], ["H", 0.3333, 0.5, 0.3266], ["H", 0.5, 0.8333, 0.3266], ["H", 0.6667, 0.6667, 0.3266], ["H", 0.6667, 0.1667, 0.3266], ["H", 0.8333, 0.5, 0.3266], ["H", 0.0, 0.8333, 0.3266], ["H", 1.0, 0.3333, 0.3266], ["Ga", 0.9969, 0.5004, 0.0014], ["Ga", 0.1643, 0.8347, 0.9991], ["Ga", 0.9961, 0.9995, 0.0015], ["Ga", 0.1668, 0.3305, 0.0071], ["Ga", 0.3171, 0.6588, 0.9968], ["Ga", 0.3305, 0.1656, 0.9983], ["Ga", 0.5022, 0.5062, 0.9965], ["Ga", 0.6754, 0.8355, 0.0006], ["Ga", 0.4973, 0.9952, 0.0012], ["Ga", 0.6663, 0.327, 0.9988], ["Ga", 0.8283, 0.6638, 0.0018], ["Ga", 0.8295, 0.1631, 0.9999], ["N", 0.1619, 0.6681, 0.0135], ["N", 0.331, 0.9989, 0.0124], ["N", 0.1663, 0.1644, 0.0144], ["N", 0.3328, 0.5005, 0.0121], ["N", 0.4961, 0.8244, 0.0113], ["N", 0.5, 0.3353, 0.0108], ["N", 0.6641, 0.665, 0.0137], ["N", 0.8331, 0.0031, 0.0149], ["N", 0.6641, 0.1626, 0.0138], ["N", 0.8277, 0.4947, 0.0136], ["N", 0.9976, 0.8327, 0.0133], ["N", 0.9986, 0.3323, 0.0126], ["Ga", 0.1671, 0.6677, 0.0529], ["Ga", 0.3328, 0.9998, 0.0526], ["Ga", 0.1671, 0.1648, 0.054], ["Ga", 0.3362, 0.5028, 0.0528], ["Ga", 0.4995, 0.8316, 0.0519], ["Ga", 0.5004, 0.3342, 0.0514], ["Ga", 0.666, 0.6662, 0.0531], ["Ga", 0.833, 0.0003, 0.0537], ["Ga", 0.6663, 0.1665, 0.0531], ["Ga", 0.8318, 0.4988, 0.0532], ["Ga", 0.0001, 0.833, 0.053], ["Ga", 0.9981, 0.3329, 0.0536], ["N", 0.0, 0.5, 0.066], ["N", 0.1667, 0.8333, 0.066], ["N", 0.0, 0.0, 0.066], ["N", 0.1667, 0.3333, 0.066], ["N", 0.3333, 0.6667, 0.066], ["N", 0.3333, 0.1667, 0.066], ["N", 0.5, 0.5, 0.066], ["N", 0.6667, 0.8333, 0.066], ["N", 0.5, 0.0, 0.066], ["N", 0.6667, 0.3333, 0.066], ["N", 0.8333, 0.6667, 0.066], ["N", 0.8333, 0.1667, 0.066], ["Ga", 0.0, 0.5, 0.106], ["Ga", 0.1667, 0.8333, 0.106], ["Ga", 0.0, 0.0, 0.106], ["Ga", 0.1667, 0.3333, 0.106], ["Ga", 0.3333, 0.6667, 0.106], ["Ga", 0.3333, 0.1667, 0.106], ["Ga", 0.5, 0.5, 0.106], ["Ga", 0.6667, 0.8333, 0.106], ["Ga", 0.5, 0.0, 0.106], ["Ga", 0.6667, 0.3333, 0.106], ["Ga", 0.8333, 0.6667, 0.106], ["Ga", 0.8333, 0.1667, 0.106], ["N", 0.1667, 0.6667, 0.119], ["N", 0.3333, 1.0, 0.119], ["N", 0.1667, 0.1667, 0.119], ["N", 0.3333, 0.5, 0.119], ["N", 0.5, 0.8333, 0.119], ["N", 0.5, 0.3333, 0.119], ["N", 0.6667, 0.6667, 0.119], ["N", 0.8333, 1.0, 0.119], ["N", 0.6667, 0.1667, 0.119], ["N", 0.8333, 0.5, 0.119], ["N", 0.0, 0.8333, 0.119], ["N", 1.0, 0.3333, 0.119], ["Ga", 0.1667, 0.6667, 0.159], ["Ga", 0.3333, 1.0, 0.159], ["Ga", 0.1667, 0.1667, 0.159], ["Ga", 0.3333, 0.5, 0.159], ["Ga", 0.5, 0.8333, 0.159], ["Ga", 0.5, 0.3333, 0.159], ["Ga", 0.6667, 0.6667, 0.159], ["Ga", 0.8333, 1.0, 0.159], ["Ga", 0.6667, 0.1667, 0.159], ["Ga", 0.8333, 0.5, 0.159], ["Ga", 0.0, 0.8333, 0.159], ["Ga", 1.0, 0.3333, 0.159], ["N", 0.0, 0.5, 0.172], ["N", 0.1667, 0.8333, 0.172], ["N", 0.0, 0.0, 0.172], ["N", 0.1667, 0.3333, 0.172], ["N", 0.3333, 0.6667, 0.172], ["N", 0.3333, 0.1667, 0.172], ["N", 0.5, 0.5, 0.172], ["N", 0.6667, 0.8333, 0.172], ["N", 0.5, 0.0, 0.172], ["N", 0.6667, 0.3333, 0.172], ["N", 0.8333, 0.6667, 0.172], ["N", 0.8333, 0.1667, 0.172], ["Ga", 0.0, 0.5, 0.2119], ["Ga", 0.1667, 0.8333, 0.2119], ["Ga", 0.0, 0.0, 0.2119], ["Ga", 0.1667, 0.3333, 0.2119], ["Ga", 0.3333, 0.6667, 0.2119], ["Ga", 0.3333, 0.1667, 0.2119], ["Ga", 0.5, 0.5, 0.2119], ["Ga", 0.6667, 0.8333, 0.2119], ["Ga", 0.5, 0.0, 0.2119], ["Ga", 0.6667, 0.3333, 0.2119], ["Ga", 0.8333, 0.6667, 0.2119], ["Ga", 0.8333, 0.1667, 0.2119], ["N", 0.1667, 0.6667, 0.225], ["N", 0.3333, 1.0, 0.225], ["N", 0.1667, 0.1667, 0.225], ["N", 0.3333, 0.5, 0.225], ["N", 0.5, 0.8333, 0.225], ["N", 0.5, 0.3333, 0.225], ["N", 0.6667, 0.6667, 0.225], ["N", 0.8333, 1.0, 0.225], ["N", 0.6667, 0.1667, 0.225], ["N", 0.8333, 0.5, 0.225], ["N", 0.0, 0.8333, 0.225], ["N", 1.0, 0.3333, 0.225], ["H", 0.3333, 1.0, 0.2458], ["H", 0.1667, 0.1667, 0.2458], ["H", 0.3333, 0.5, 0.2458], ["H", 0.5, 0.8333, 0.2458], ["H", 0.6667, 0.6667, 0.2458], ["H", 0.6667, 0.1667, 0.2458], ["H", 0.8333, 0.5, 0.2458], ["H", 0.0, 0.8333, 0.2458], ["H", 1.0, 0.3333, 0.2458], ["Ti", 0.7497, 0.9039, 0.8206], ["O", 0.3286, 0.9497, 0.7298], ["O", 0.61, 0.412, 0.8917], ["O", 0.5349, 0.9933, 0.6103], ["Sr", 0.2083, 0.3448, 0.8665], ["Sr", 0.1338, 0.854, 0.7621], ["O", 0.1359, 0.5862, 0.8255], ["O", 0.3072, 0.1632, 0.962], ["Ti", 0.6388, 0.1687, 0.6895], ["O", 0.1784, 0.3296, 0.6109], ["O", 0.4749, 0.7231, 0.8997], ["O", 0.3721, 0.3179, 0.711], ["O", 0.7681, 0.9552, 0.7388], ["O", 0.1298, 0.4694, 0.719], ["Sr", 0.8473, 0.0821, 0.8786], ["O", 0.639, 0.5834, 0.7976], ["O", 0.5749, 0.9731, 0.6847], ["O", 0.1743, 0.1363, 0.6561], ["O", 0.3552, 0.6521, 0.6073], ["Sr", 0.5501, 0.4268, 0.8385], ["O", 0.9844, 0.5086, 0.964], ["O", 0.9688, 0.6523, 0.9134], ["O", 0.6414, 0.1291, 0.7684], ["O", 0.5938, 0.8257, 0.801], ["Ti", 0.5135, 0.7362, 0.8648], ["O", 0.2594, 0.9066, 0.8128], ["O", 0.991, 0.8743, 0.7223], ["Sr", 0.7247, 0.0117, 0.6392], ["O", 0.9917, 0.5077, 0.6083], ["Sr", 0.4721, 0.1892, 0.7467], ["Sr", 0.1359, 0.0219, 0.9314], ["O", 0.5656, 0.2113, 0.8494], ["O", 0.168, 0.84, 0.6141], ["O", 0.0658, 0.0831, 0.8613], ["Ti", 0.2688, 0.6089, 0.7379], ["O", 0.1283, 0.4832, 0.8906], ["Ti", 0.8219, 0.6693, 0.8058], ["Sr", 0.9869, 0.3576, 0.9293], ["O", 0.4455, 0.5629, 0.8543], ["O", 0.803, 0.29, 0.8891], ["O", 0.8351, 0.5264, 0.6527], ["O", 0.2472, 0.1153, 0.767], ["O", 0.832, 0.6526, 0.9639], ["Ti", 0.7837, 0.1312, 0.7491], ["Sr", 0.1734, 0.0917, 0.8153], ["Sr", 0.9115, 0.4658, 0.6986], ["O", 0.8681, 0.8881, 0.9141], ["O", 0.0018, 0.1586, 0.92], ["Sr", 0.5457, 0.0342, 0.814], ["O", 0.7225, 0.8533, 0.9641], ["O", 0.2449, 0.8385, 0.6748], ["O", 0.804, 0.6624, 0.6101], ["O", 0.1884, 0.6594, 0.7636], ["O", 0.6133, 0.7588, 0.6355], ["O", 0.4112, 0.8061, 0.8465], ["Sr", 0.2419, 0.7057, 0.9079], ["Ti", 0.6393, 0.1214, 0.9429], ["Ti", 0.5475, 0.4304, 0.6972], ["Ti", 0.2306, 0.7704, 0.8364], ["Sr", 0.1702, 0.3481, 0.679], ["O", 0.5153, 0.4924, 0.6088], ["Ti", 0.9043, 0.9676, 0.7122], ["O", 0.9145, 0.6368, 0.78], ["O", 0.3569, 0.5707, 0.6603], ["Ti", 0.8579, 0.0111, 0.9402], ["O", 0.8379, 0.9122, 0.6778], ["O", 0.4491, 0.1067, 0.6875], ["O", 0.6641, 0.2887, 0.9615], ["O", 0.3212, 0.166, 0.6074], ["O", 0.9986, 0.0133, 0.6099], ["Sr", 0.9658, 0.8284, 0.6428], ["Sr", 0.6197, 0.7062, 0.7566], ["O", 0.8948, 0.867, 0.81], ["Ti", 0.3837, 0.899, 0.6995], ["Sr", 0.9561, 0.5165, 0.8673], ["Sr", 0.5806, 0.745, 0.6853], ["O", 0.3596, 0.5391, 0.7581], ["O", 0.2951, 0.338, 0.8213], ["Sr", 0.3605, 0.5732, 0.807], ["O", 0.5182, 0.5359, 0.9596], ["O", 0.6966, 0.0163, 0.9217], ["Sr", 0.2153, 0.0613, 0.7006], ["O", 0.5063, 0.9876, 0.9632], ["O", 0.3981, 0.7479, 0.7152], ["Ti", 0.1684, 0.1672, 0.621], ["O", 0.8264, 0.6011, 0.8391], ["O", 0.1366, 0.8262, 0.9607], ["O", 0.0475, 0.1445, 0.7112], ["O", 0.995, 0.0283, 0.9654], ["Sr", 0.9505, 0.8378, 0.8686], ["O", 0.6847, 0.3574, 0.6111], ["O", 0.1441, 0.7784, 0.8668], ["Ti", 0.8748, 0.3708, 0.6321], ["Sr", 0.3878, 0.0384, 0.6372], ["Ti", 0.6257, 0.2575, 0.8845], ["Sr", 0.1831, 0.2802, 0.7505], ["Sr", 0.4966, 0.3277, 0.939], ["O", 0.5314, 0.1436, 0.9143], ["Sr", 0.7058, 0.6556, 0.9253], ["O", 0.6516, 0.3475, 0.7067], ["O", 0.7819, 0.2106, 0.716], ["O", 0.2802, 0.6446, 0.9605], ["Ti", 0.4574, 0.6012, 0.6293], ["Ti", 0.9858, 0.66, 0.9496], ["O", 0.9443, 0.2464, 0.7659], ["Sr", 0.5065, 0.7769, 0.9458], ["O", 0.7816, 0.0724, 0.8278], ["O", 0.0054, 0.4125, 0.6584], ["O", 0.722, 0.2308, 0.6581], ["O", 0.7084, 0.8315, 0.857], ["Sr", 0.1884, 0.65, 0.639], ["O", 0.8546, 0.2191, 0.611], ["O", 0.8202, 0.1596, 0.9622], ["Sr", 0.9907, 0.4721, 0.7852], ["O", 0.5675, 0.4847, 0.6604], ["O", 0.6187, 0.5913, 0.7152], ["Ti", 0.6902, 0.5031, 0.6307]]}, "structure_after_r2scan": {"lattice_angstrom": [[9.567, 5.524, 0.0], [-9.567, 5.524, 0.0], [0.0, 0.0, 49.017]], "sites_fractional": [["Ga", 0.0016, 0.5038, 0.5716], ["Ga", 0.1694, 0.8359, 0.5767], ["Ga", 0.9977, 0.9976, 0.5715], ["Ga", 0.1692, 0.3365, 0.5735], ["Ga", 0.334, 0.6657, 0.5703], ["Ga", 0.3374, 0.1655, 0.5695], ["Ga", 0.5002, 0.4961, 0.5718], ["Ga", 0.6646, 0.8323, 0.5671], ["Ga", 0.5058, 0.0005, 0.5745], ["Ga", 0.6692, 0.3357, 0.573], ["Ga", 0.8331, 0.6666, 0.573], ["Ga", 0.8369, 0.1785, 0.5743], ["N", 0.1688, 0.6711, 0.5597], ["N", 0.3363, 0.9966, 0.5598], ["N", 0.166, 0.1666, 0.5592], ["N", 0.3348, 0.4974, 0.5587], ["N", 0.5004, 0.8335, 0.5583], ["N", 0.5039, 0.3337, 0.5585], ["N", 0.6668, 0.6669, 0.5589], ["N", 0.8316, 0.0044, 0.5607], ["N", 0.6693, 0.1704, 0.5597], ["N", 0.8334, 0.5023, 0.559], ["N", 0.0008, 0.8323, 0.5602], ["N", 0.0049, 0.337, 0.5594], ["Ga", 0.1664, 0.6681, 0.52], ["Ga", 0.3333, 0.9979, 0.5202], ["Ga", 0.1667, 0.1675, 0.5195], ["Ga", 0.333, 0.4988, 0.5193], ["Ga", 0.4989, 0.834, 0.5187], ["Ga", 0.5013, 0.3334, 0.5191], ["Ga", 0.6669, 0.6656, 0.5189], ["Ga", 0.8342, 0.0024, 0.5194], ["Ga", 0.6667, 0.1672, 0.5202], ["Ga", 0.833, 0.5, 0.5196], ["Ga", 0.001, 0.8326, 0.5202], ["Ga", 0.001, 0.334, 0.5198], ["N", 0.0, 0.5, 0.5064], ["N", 0.1667, 0.8333, 0.5064], ["N", 0.0, 0.0, 0.5064], ["N", 0.1667, 0.3333, 0.5064], ["N", 0.3333, 0.6667, 0.5064], ["N", 0.3333, 0.1667, 0.5064], ["N", 0.5, 0.5, 0.5064], ["N", 0.6667, 0.8333, 0.5064], ["N", 0.5, 0.0, 0.5064], ["N", 0.6667, 0.3333, 0.5064], ["N", 0.8333, 0.6667, 0.5064], ["N", 0.8333, 0.1667, 0.5064], ["Ga", 0.0, 0.5, 0.4664], ["Ga", 0.1667, 0.8333, 0.4664], ["Ga", 0.0, 0.0, 0.4664], ["Ga", 0.1667, 0.3333, 0.4664], ["Ga", 0.3333, 0.6667, 0.4664], ["Ga", 0.3333, 0.1667, 0.4664], ["Ga", 0.5, 0.5, 0.4664], ["Ga", 0.6667, 0.8333, 0.4664], ["Ga", 0.5, 0.0, 0.4664], ["Ga", 0.6667, 0.3333, 0.4664], ["Ga", 0.8333, 0.6667, 0.4664], ["Ga", 0.8333, 0.1667, 0.4664], ["N", 0.1667, 0.6667, 0.4534], ["N", 0.3333, 1.0, 0.4534], ["N", 0.1667, 0.1667, 0.4534], ["N", 0.3333, 0.5, 0.4534], ["N", 0.5, 0.8333, 0.4534], ["N", 0.5, 0.3333, 0.4534], ["N", 0.6667, 0.6667, 0.4534], ["N", 0.8333, 1.0, 0.4534], ["N", 0.6667, 0.1667, 0.4534], ["N", 0.8333, 0.5, 0.4534], ["N", 0.0, 0.8333, 0.4534], ["N", 1.0, 0.3333, 0.4534], ["Ga", 0.1667, 0.6667, 0.4135], ["Ga", 0.3333, 1.0, 0.4135], ["Ga", 0.1667, 0.1667, 0.4135], ["Ga", 0.3333, 0.5, 0.4135], ["Ga", 0.5, 0.8333, 0.4135], ["Ga", 0.5, 0.3333, 0.4135], ["Ga", 0.6667, 0.6667, 0.4135], ["Ga", 0.8333, 1.0, 0.4135], ["Ga", 0.6667, 0.1667, 0.4135], ["Ga", 0.8333, 0.5, 0.4135], ["Ga", 0.0, 0.8333, 0.4135], ["Ga", 1.0, 0.3333, 0.4135], ["N", 0.0, 0.5, 0.4004], ["N", 0.1667, 0.8333, 0.4004], ["N", 0.0, 0.0, 0.4004], ["N", 0.1667, 0.3333, 0.4004], ["N", 0.3333, 0.6667, 0.4004], ["N", 0.3333, 0.1667, 0.4004], ["N", 0.5, 0.5, 0.4004], ["N", 0.6667, 0.8333, 0.4004], ["N", 0.5, 0.0, 0.4004], ["N", 0.6667, 0.3333, 0.4004], ["N", 0.8333, 0.6667, 0.4004], ["N", 0.8333, 0.1667, 0.4004], ["Ga", 0.0, 0.5, 0.3605], ["Ga", 0.1667, 0.8333, 0.3605], ["Ga", 0.0, 0.0, 0.3605], ["Ga", 0.1667, 0.3333, 0.3605], ["Ga", 0.3333, 0.6667, 0.3605], ["Ga", 0.3333, 0.1667, 0.3605], ["Ga", 0.5, 0.5, 0.3605], ["Ga", 0.6667, 0.8333, 0.3605], ["Ga", 0.5, 0.0, 0.3605], ["Ga", 0.6667, 0.3333, 0.3605], ["Ga", 0.8333, 0.6667, 0.3605], ["Ga", 0.8333, 0.1667, 0.3605], ["N", 0.1667, 0.6667, 0.3474], ["N", 0.3333, 1.0, 0.3474], ["N", 0.1667, 0.1667, 0.3474], ["N", 0.3333, 0.5, 0.3474], ["N", 0.5, 0.8333, 0.3474], ["N", 0.5, 0.3333, 0.3474], ["N", 0.6667, 0.6667, 0.3474], ["N", 0.8333, 1.0, 0.3474], ["N", 0.6667, 0.1667, 0.3474], ["N", 0.8333, 0.5, 0.3474], ["N", 0.0, 0.8333, 0.3474], ["N", 1.0, 0.3333, 0.3474], ["H", 0.3333, 1.0, 0.3266], ["H", 0.1667, 0.1667, 0.3266], ["H", 0.3333, 0.5, 0.3266], ["H", 0.5, 0.8333, 0.3266], ["H", 0.6667, 0.6667, 0.3266], ["H", 0.6667, 0.1667, 0.3266], ["H", 0.8333, 0.5, 0.3266], ["H", 0.0, 0.8333, 0.3266], ["H", 1.0, 0.3333, 0.3266], ["Ga", 0.9979, 0.5028, 0.0002], ["Ga", 0.1666, 0.8361, 0.9997], ["Ga", 0.9968, 0.0006, 0.0013], ["Ga", 0.1688, 0.3317, 0.0076], ["Ga", 0.319, 0.654, 0.999], ["Ga", 0.3315, 0.1679, 0.9978], ["Ga", 0.5035, 0.5055, 0.9969], ["Ga", 0.6761, 0.8363, 0.9996], ["Ga", 0.4997, 0.9998, 0.0014], ["Ga", 0.6674, 0.3295, 0.9989], ["Ga", 0.8311, 0.6663, 0.0009], ["Ga", 0.8312, 0.165, 0.0001], ["N", 0.163, 0.6683, 0.0136], ["N", 0.3326, 0.0015, 0.0125], ["N", 0.1667, 0.1646, 0.0144], ["N", 0.336, 0.4987, 0.0137], ["N", 0.4968, 0.8264, 0.0111], ["N", 0.5011, 0.3352, 0.0112], ["N", 0.6671, 0.6674, 0.0133], ["N", 0.8331, 0.0032, 0.0146], ["N", 0.6667, 0.1655, 0.014], ["N", 0.8302, 0.4976, 0.0132], ["N", 0.9995, 0.8342, 0.0132], ["N", 0.0009, 0.3355, 0.0124], ["Ga", 0.1665, 0.6675, 0.0529], ["Ga", 0.333, 0.0003, 0.0525], ["Ga", 0.1672, 0.1645, 0.0539], ["Ga", 0.3366, 0.5022, 0.0535], ["Ga", 0.4999, 0.832, 0.0518], ["Ga", 0.5004, 0.334, 0.0515], ["Ga", 0.6666, 0.6667, 0.0527], ["Ga", 0.8327, 0.0001, 0.0534], ["Ga", 0.6666, 0.167, 0.0532], ["Ga", 0.832, 0.4994, 0.0528], ["Ga", 0.9999, 0.833, 0.0529], ["Ga", 0.9982, 0.3336, 0.0534], ["N", 0.0, 0.5, 0.066], ["N", 0.1667, 0.8333, 0.066], ["N", 0.0, 0.0, 0.066], ["N", 0.1667, 0.3333, 0.066], ["N", 0.3333, 0.6667, 0.066], ["N", 0.3333, 0.1667, 0.066], ["N", 0.5, 0.5, 0.066], ["N", 0.6667, 0.8333, 0.066], ["N", 0.5, 0.0, 0.066], ["N", 0.6667, 0.3333, 0.066], ["N", 0.8333, 0.6667, 0.066], ["N", 0.8333, 0.1667, 0.066], ["Ga", 0.0, 0.5, 0.106], ["Ga", 0.1667, 0.8333, 0.106], ["Ga", 0.0, 0.0, 0.106], ["Ga", 0.1667, 0.3333, 0.106], ["Ga", 0.3333, 0.6667, 0.106], ["Ga", 0.3333, 0.1667, 0.106], ["Ga", 0.5, 0.5, 0.106], ["Ga", 0.6667, 0.8333, 0.106], ["Ga", 0.5, 0.0, 0.106], ["Ga", 0.6667, 0.3333, 0.106], ["Ga", 0.8333, 0.6667, 0.106], ["Ga", 0.8333, 0.1667, 0.106], ["N", 0.1667, 0.6667, 0.119], ["N", 0.3333, 1.0, 0.119], ["N", 0.1667, 0.1667, 0.119], ["N", 0.3333, 0.5, 0.119], ["N", 0.5, 0.8333, 0.119], ["N", 0.5, 0.3333, 0.119], ["N", 0.6667, 0.6667, 0.119], ["N", 0.8333, 1.0, 0.119], ["N", 0.6667, 0.1667, 0.119], ["N", 0.8333, 0.5, 0.119], ["N", 0.0, 0.8333, 0.119], ["N", 1.0, 0.3333, 0.119], ["Ga", 0.1667, 0.6667, 0.159], ["Ga", 0.3333, 1.0, 0.159], ["Ga", 0.1667, 0.1667, 0.159], ["Ga", 0.3333, 0.5, 0.159], ["Ga", 0.5, 0.8333, 0.159], ["Ga", 0.5, 0.3333, 0.159], ["Ga", 0.6667, 0.6667, 0.159], ["Ga", 0.8333, 1.0, 0.159], ["Ga", 0.6667, 0.1667, 0.159], ["Ga", 0.8333, 0.5, 0.159], ["Ga", 0.0, 0.8333, 0.159], ["Ga", 1.0, 0.3333, 0.159], ["N", 0.0, 0.5, 0.172], ["N", 0.1667, 0.8333, 0.172], ["N", 0.0, 0.0, 0.172], ["N", 0.1667, 0.3333, 0.172], ["N", 0.3333, 0.6667, 0.172], ["N", 0.3333, 0.1667, 0.172], ["N", 0.5, 0.5, 0.172], ["N", 0.6667, 0.8333, 0.172], ["N", 0.5, 0.0, 0.172], ["N", 0.6667, 0.3333, 0.172], ["N", 0.8333, 0.6667, 0.172], ["N", 0.8333, 0.1667, 0.172], ["Ga", 0.0, 0.5, 0.2119], ["Ga", 0.1667, 0.8333, 0.2119], ["Ga", 0.0, 0.0, 0.2119], ["Ga", 0.1667, 0.3333, 0.2119], ["Ga", 0.3333, 0.6667, 0.2119], ["Ga", 0.3333, 0.1667, 0.2119], ["Ga", 0.5, 0.5, 0.2119], ["Ga", 0.6667, 0.8333, 0.2119], ["Ga", 0.5, 0.0, 0.2119], ["Ga", 0.6667, 0.3333, 0.2119], ["Ga", 0.8333, 0.6667, 0.2119], ["Ga", 0.8333, 0.1667, 0.2119], ["N", 0.1667, 0.6667, 0.225], ["N", 0.3333, 1.0, 0.225], ["N", 0.1667, 0.1667, 0.225], ["N", 0.3333, 0.5, 0.225], ["N", 0.5, 0.8333, 0.225], ["N", 0.5, 0.3333, 0.225], ["N", 0.6667, 0.6667, 0.225], ["N", 0.8333, 1.0, 0.225], ["N", 0.6667, 0.1667, 0.225], ["N", 0.8333, 0.5, 0.225], ["N", 0.0, 0.8333, 0.225], ["N", 1.0, 0.3333, 0.225], ["H", 0.3333, 1.0, 0.2458], ["H", 0.1667, 0.1667, 0.2458], ["H", 0.3333, 0.5, 0.2458], ["H", 0.5, 0.8333, 0.2458], ["H", 0.6667, 0.6667, 0.2458], ["H", 0.6667, 0.1667, 0.2458], ["H", 0.8333, 0.5, 0.2458], ["H", 0.0, 0.8333, 0.2458], ["H", 1.0, 0.3333, 0.2458], ["Ti", 0.7507, 0.9117, 0.8208], ["O", 0.3291, 0.9448, 0.7308], ["O", 0.6159, 0.4098, 0.8904], ["O", 0.5325, 0.9916, 0.6102], ["Sr", 0.2076, 0.3471, 0.866], ["Sr", 0.1195, 0.8513, 0.7594], ["O", 0.1632, 0.5907, 0.8208], ["O", 0.3081, 0.1716, 0.9615], ["Ti", 0.6451, 0.1753, 0.6897], ["O", 0.18, 0.3205, 0.6116], ["O", 0.4874, 0.7316, 0.9016], ["O", 0.3805, 0.3156, 0.7111], ["O", 0.775, 0.9603, 0.7385], ["O", 0.1571, 0.4563, 0.7122], ["Sr", 0.8536, 0.0952, 0.8785], ["O", 0.6344, 0.5935, 0.797], ["O", 0.5827, 0.9771, 0.6854], ["O", 0.1798, 0.119, 0.6547], ["O", 0.3447, 0.649, 0.6068], ["Sr", 0.5533, 0.4281, 0.84], ["O", 0.9876, 0.5138, 0.9625], ["O", 0.9973, 0.6894, 0.9119], ["O", 0.6466, 0.1331, 0.7668], ["O", 0.5895, 0.8334, 0.8024], ["Ti", 0.519, 0.7422, 0.8663], ["O", 0.2785, 0.9047, 0.808], ["O", 0.9924, 0.8759, 0.7192], ["Sr", 0.7233, 0.0139, 0.6394], ["O", 0.9927, 0.5067, 0.6085], ["Sr", 0.4682, 0.1855, 0.7463], ["Sr", 0.134, 0.0211, 0.9314], ["O", 0.5427, 0.1997, 0.8487], ["O", 0.1688, 0.8402, 0.614], ["O", 0.071, 0.0922, 0.8616], ["Ti", 0.2502, 0.6052, 0.7329], ["O", 0.1375, 0.5015, 0.8919], ["Ti", 0.8168, 0.6741, 0.8069], ["Sr", 0.0952, 0.4041, 0.9374], ["O", 0.4516, 0.5676, 0.8569], ["O", 0.7946, 0.2842, 0.8826], ["O", 0.8402, 0.5281, 0.652], ["O", 0.2411, 0.1164, 0.7654], ["O", 0.8435, 0.6664, 0.963], ["Ti", 0.79, 0.1362, 0.748], ["Sr", 0.1862, 0.0946, 0.8151], ["Sr", 0.9327, 0.4708, 0.7021], ["O", 0.8731, 0.9037, 0.9138], ["O", 0.0104, 0.1741, 0.9209], ["Sr", 0.5514, 0.0426, 0.8127], ["O", 0.7117, 0.855, 0.9627], ["O", 0.258, 0.8392, 0.6753], ["O", 0.8042, 0.6638, 0.6102], ["O", 0.1047, 0.6271, 0.7431], ["O", 0.6109, 0.7633, 0.6329], ["O", 0.404, 0.8073, 0.8515], ["Sr", 0.2566, 0.7406, 0.8981], ["Ti", 0.6518, 0.1371, 0.943], ["Ti", 0.556, 0.4364, 0.6986], ["Ti", 0.2373, 0.77, 0.8326], ["Sr", 0.1725, 0.3389, 0.6732], ["O", 0.5135, 0.4919, 0.6091], ["Ti", 0.9045, 0.9689, 0.7104], ["O", 0.9242, 0.6442, 0.7845], ["O", 0.3583, 0.5718, 0.6589], ["Ti", 0.8633, 0.0273, 0.9396], ["O", 0.8339, 0.9111, 0.6763], ["O", 0.4545, 0.1076, 0.69], ["O", 0.6677, 0.2992, 0.9618], ["O", 0.3286, 0.1619, 0.6068], ["O", 0.0002, 0.0073, 0.6093], ["Sr", 0.9657, 0.8272, 0.6433], ["Sr", 0.5945, 0.7217, 0.7557], ["O", 0.8942, 0.8717, 0.8112], ["Ti", 0.3935, 0.9029, 0.7006], ["Sr", 0.9459, 0.5226, 0.8707], ["Sr", 0.58, 0.7403, 0.6837], ["O", 0.3141, 0.5467, 0.7614], ["O", 0.309, 0.3361, 0.8234], ["Sr", 0.3768, 0.5653, 0.8086], ["O", 0.5187, 0.5319, 0.9603], ["O", 0.7029, 0.0285, 0.9217], ["Sr", 0.2185, 0.0601, 0.7007], ["O", 0.5138, 0.0048, 0.9637], ["O", 0.4104, 0.75, 0.7166], ["Ti", 0.1722, 0.156, 0.6199], ["O", 0.8162, 0.607, 0.8407], ["O", 0.1477, 0.8277, 0.9614], ["O", 0.0498, 0.1433, 0.7079], ["O", 0.993, 0.0277, 0.9653], ["Sr", 0.9493, 0.8463, 0.8682], ["O", 0.6845, 0.3602, 0.611], ["O", 0.1342, 0.7776, 0.8603], ["Ti", 0.8725, 0.3716, 0.6326], ["Sr", 0.3913, 0.0378, 0.6384], ["Ti", 0.6181, 0.2492, 0.8827], ["Sr", 0.183, 0.2849, 0.747], ["Sr", 0.5019, 0.3321, 0.9374], ["O", 0.5347, 0.1445, 0.9144], ["Sr", 0.6998, 0.6778, 0.9276], ["O", 0.6619, 0.3539, 0.7073], ["O", 0.7936, 0.2148, 0.7146], ["O", 0.2794, 0.6096, 0.9631], ["Ti", 0.4542, 0.6043, 0.6276], ["Ti", 0.9951, 0.6692, 0.9482], ["O", 0.9511, 0.2548, 0.7639], ["Sr", 0.4914, 0.792, 0.9468], ["O", 0.7879, 0.0821, 0.8272], ["O", 0.0025, 0.4085, 0.6585], ["O", 0.7119, 0.2279, 0.6566], ["O", 0.7109, 0.8435, 0.8574], ["Sr", 0.1849, 0.6504, 0.6396], ["O", 0.8528, 0.2186, 0.6111], ["O", 0.8286, 0.1699, 0.9627], ["Sr", 0.0044, 0.4809, 0.7829], ["O", 0.5774, 0.493, 0.662], ["O", 0.6111, 0.5945, 0.7172], ["Ti", 0.6924, 0.5055, 0.6311]]}, "definitions": "The barrier for holes is the channel's valence edge less the insulator's, and that for electrons is the insulator's conduction edge less the channel's. By our own rule, the glass's valence edge passes over one filled level for every 20 anions, which in oxides usually puts it 0.2 to 0.7 eV under the highest, and with nitrogen can put it further. Its conduction edge passes over up to as many empty levels that are spread over fewer than ten atoms.", "run_times": ["r²SCAN and HSE06 on the channel's crystal (4 atoms): 11 s on 16 vCPUs (Intel Xeon).", "melt, quench and vibrations of the glass with PET-MAD, 6 runs (103 atoms): 1,849 to 2,406 s each on 4 vCPUs (AMD EPYC).", "r²SCAN relaxation of the glass in the DFT code, 6 runs (103 atoms): 170 to 1,278 s each on 16 vCPUs (AMD EPYC, Intel Xeon).", "levels of the glass in the DFT code, once with HSE06 and twice with dielectric-dependent PBE0, 6 runs (103 atoms): 339 to 687 s each on 16 vCPUs (AMD EPYC, Intel Xeon).", "melt and quench of the insulator on the channel with PET-MAD, 10 runs (285 atoms): 785 to 4,150 s each on 16 vCPUs (AMD EPYC, Intel Xeon).", "r²SCAN relaxation of the stack in the DFT code, 10 runs (375 atoms): 524 to 1,068 s each on 16 vCPUs (AMD EPYC, Intel Xeon)."]}